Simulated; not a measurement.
{"formula": "CoP2", "space_group": "P2_1/c", "property": "an insulator's quasiparticle gap, as photoemission measures it", "method": {"name": "G₀W₀, starting from the crystal as relaxed in r²SCAN", "program": "dft", "settings": {"start": "HSE06"}, "as_run": ["G₀W₀ from HSE06, by the DFT code, on the structure that r²SCAN relaxed in the DFT code, with the screening's full dependence on frequency and without spin–orbit coupling or phonons."], "by_quantity": ["band gap, least direct gap: G₀W₀ from HSE06"], "in_general": "One step of many-body perturbation theory corrects a starting functional's band edges for screened exchange and correlation. Excitons, phonons and spin–orbit coupling, which usually lower absorption edges, are left out. Started from r²SCAN it averaged 0.1 eV above 24 simple solids' measured gaps, and started from HSE06 0.3, scattering by 0.2. Those tests extrapolated the basis, where this calculation takes the DFT code's correction for it, and their errors needn't hold where compact d or f levels form a band edge. The DFT code calculates the quasiparticle levels. Our own scripts extrapolate them in k-points, apply the DFT code's correction for the incomplete basis, interpolate the corrections onto the crystal's denser bands, and for heavy atoms may estimate spin–orbit coupling from its effect in r²SCAN."}, "notes": ["G₀W₀ from HSE06, by the DFT code, on the structure that r²SCAN relaxed in the DFT code, with the screening's full dependence on frequency and without spin–orbit coupling or phonons."], "caution": "Some of these results are doubtful; see the notes after them.", "values": {"band_gap_by_G₀W₀_from_HSE06_in_eV": 0.87, "least_direct_gap_by_G₀W₀_from_HSE06_in_eV": 0.87, "excess_of_the_least_direct_gap_over_the_band_gap_by_G₀W₀_from_HSE06_in_eV": 0}, "structure": {"cell": {"a": 5.519, "b": 5.523, "c": 5.586, "beta": 114.34}, "sites": [["Co", "4e", 0.2279, 0.0019, 0.2123], ["P", "4e", 0.1607, 0.1279, 0.8187], ["P", "4e", 0.3424, 0.6262, 0.1327]], "relaxed_in": "r²SCAN", "starting_structure": "a measured one from the Crystallography Open Database"}, "notes_on_the_results": {"notes": ["Band gap by G₀W₀: 0.87 eV, direct, at the zone-boundary point k = (0.5, 0, 0). Other k-points, in another valley or along a flat band, lie so near an edge in energy that whether the gap is direct is too close to tell. Taken at face value, the conduction band is 0.03 eV higher at a point near k = (0.16, 0.35, 0.21) than at the zone-boundary point k = (0.5, 0, 0). In r²SCAN the conduction-band bottom is at a point near k = (0.04, 0, 0.22), where G₀W₀'s band is too near its own bottom to tell which is lower. Here k is in the reciprocal axes of the conventional cell.", "In HSE06, G₀W₀'s two edge states lie 0.77 eV apart. The quasiparticles' weights Z are 0.78 at the top and 0.74 at the bottom.", "Convergence: 90 k-points, with the screening and the empty bands cut off at 100 eV, give an unconverged 1.37 eV between the final edge states. Extrapolating the mesh, from 48 and 90 points, changes that by 0.00 eV. The DFT code's own correction for the incomplete basis, taken from two further runs on that finer mesh, one without it and one with it and with the program's own choice of bands and screening cutoff, changes those states' separation by −0.50 eV. An edge lies between the mesh's points, where the correction is interpolated. The numerical error is about ±0.27 eV, mostly from the basis. That error's share from the basis isn't measured for this crystal, but is taken as 40% of the correction, and at least 0.25 eV.", "The compact d levels of Co converge very slowly with the basis in GW, so where they form a band edge, the gap rests on the DFT code's correction for that basis, and may be off by a few tenths of an eV. But its accuracy isn't established for Co, where the error may be larger. If the gap lies between d levels of Co, it is among the least sure in GW, and two starts can differ by over 0.5 eV."], "on_the_method": {"caveats": ["The compact d levels of Co converge very slowly with the basis in GW, so where they form a band edge, the gap rests on the DFT code's correction for that basis, and may be off by a few tenths of an eV. But its accuracy isn't established for Co, where the error may be larger.", "An edge lies between the mesh's points, where the correction is interpolated. The numerical error is about ±0.27 eV, mostly from the basis. That error's share from the basis isn't measured for this crystal, but is taken as 40% of the correction, and at least 0.25 eV."], "uncertainty_of_the_calculation": {"band gap": "0.27 eV"}}}, "run_times": {"this_calculation": ["G₀W₀@HSE06 quasiparticle energies with their ground state (12 atoms, 48 k-points, 406 bands, 100 eV screening cutoff): 35 s on 16 vCPUs (AMD EPYC).", "G₀W₀@HSE06 quasiparticle energies with their ground state (12 atoms, 90 k-points, 406 bands, 100 eV screening cutoff): 76 s on 60 vCPUs (Intel Xeon).", "G₀W₀@HSE06 quasiparticle energies without the basis correction, with their ground state (12 atoms, 90 k-points, 406 bands, 100 eV screening cutoff): 80 s on 16 vCPUs (AMD EPYC).", "G₀W₀@HSE06 quasiparticle energies with the basis correction, with their ground state (12 atoms, 90 k-points, 274 bands, 100 eV screening cutoff): 77 s on 16 vCPUs (AMD EPYC).", "r²SCAN single point with band energies (12 atoms, 150 k-points, bands at 42 k-points): 10 s on 4 vCPUs (AMD EPYC).", "Together these used 2.1 vCPU-hours."]}}